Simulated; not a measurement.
{"formula": "Sr2(NO3)(OH)3", "space_group": "P-62m", "property": "point defect", "of": {"defect": "La on Sr's site"}, "method": {"name": "HSE06 supercell at one k-point, with the atoms held where r²SCAN left them after a search in PBEsol, and corrected for its size", "program": "VASP 6.6.1, with our DFT code for the band gap and the permittivities, and pydefect 0.10.1 for the correction"}, "notes": ["Charges from +1 to −1 were calculated, in a supercell of 72 atoms whose images lie 9.7 Å apart. There, at one mean-value k-point, away from Γ, VASP relaxed ten defect structures with PBEsol, and then, with r²SCAN, the best at each charge that the defect held. A relaxation stops, often at its first step in the second functional, once it is predicted to gain under 4 meV more in the first or 8 meV in the second, and that gain is counted. One that runs out of steps may have up to 50 meV left. The size correction (after Kumagai and Oba) uses a static permittivity of 7.8 to 8.8 by axis.", "Only the nearest neighbours are listed, so longer bonds may be left out.", "The remaining notes are on the crystal's structure and ground state.", "The gap in r²SCAN is typically 20 to 30% too narrow, by our tests."], "caution": "Some of these results are doubtful; see the notes after them.", "values": {"host_band_gap_eV": 4.74, "stable_charges": [1, 0], "further_charges_may_be_stable": true, "transition_levels": [{"charges": "+1/0", "above_valence_band_eV": 4.02, "below_conduction_band_eV": 0.72}]}, "structure": {"cell": {"a": 6.596, "c": 3.555}, "sites": [["Sr", "2c", "1/3", "2/3", 0], ["N", "1a", 0, 0, 0], ["H", "3g", 0.3082, 0, 0.5], ["O", "3f", 0.8102, 0, 0], ["O", "3g", 0.4543, 0, 0.5]], "relaxed_in": "r²SCAN", "starting_structure": "a measured one from the Crystallography Open Database"}, "ground_state": {"method": "r²SCAN", "program": "our DFT code", "energy_above_hull_meV_per_atom": 0, "magnetic_order": "none"}, "notes_on_the_results": {"notes": ["VASP then ran HSE06 on two of the defect's structures and on the perfect cell, with the atoms held. Those are the states that were stable in r²SCAN or might become so, with any other spin that lay lowest in PBEsol but that neither of the two could hold, and the hybrid hasn't tested any other charge. The valence-band top is the perfect cell's highest level, moved by r²SCAN's step from its k-point to the true top, and the gap of 4.7 eV is HSE06's by our DFT code.", "As the Fermi level rises through the gap, the defect's charge goes from +1 to 0. (+1/0) lies 4.02 eV above the valence-band top and 0.72 eV below the conduction-band bottom. No negative state was found to be stable in the gap (but no starting structure put a second electron into the first one's distortion).", "Counting from the valence-band top, the study from r²SCAN's energies, in the same gap, has (+1/0) at 2.99 eV. That study's energy at a charge of 0 isn't plain r²SCAN's, whose self-interaction tends to spread a carrier. The trapped electron's energy is taken from its orbital, as calculated in the same structure without that carrier. Not all of that study's levels are settled.", "At a charge of +1, it has 9 O at 2.53 to 2.78 Å and 6 H at 2.90 Å, where Sr had 9 O at 2.62 to 2.80 Å and 6 H at 2.90 Å. At a charge of 0, with one unpaired electron and 47% of the atoms' spin on one N, it has 9 O at 2.53 to 2.81 Å and 6 H at 2.80 to 2.93 Å, where Sr had 9 O at 2.62 to 2.80 Å and 6 H at 2.90 Å.", "With self-interaction taken out, the study in r²SCAN traps an electron 1.76 eV from the conduction-band bottom, at a charge of 0. Methods can differ by half an eV or more on such a carrier, even on one structure.", "Where La has a partly filled d or f shell, its levels are less sure, since its structures and spins come from semilocal functionals, and a hybrid too can misplace such a shell. At a charge of −1 the extra electrons spread widely from each of the search's usual starting structures that settled in PBEsol, whose conduction band lies too low. So four distorted starting structures were relaxed again at a k-point where that band lies 0.13 eV higher. None gave a settled structure with those electrons localised in the gap. A DX centre isn't ruled out.", "HSE06 often makes so wide a gap too narrow, by a few tenths of an eV or, in the widest, by over 2 eV, so levels may lie further from one edge or both than is given, and one just inside the true gap may be missed."], "on_the_method": {"known_error": "Twenty donors' levels were 0.13 eV from measured ones on average, but the eight deeper than 0.1 eV were 0.3 off and the worst 1.2."}}, "run_times": {"this_property": ["Our DFT code, r²SCAN single point (12 atoms, 112 k-points): 6 s on 4 vCPUs (AMD EPYC).", "Our DFT code, HSE06 single point with band energies (12 atoms, 54 k-points, bands at 2 k-points): 23 s on 16 vCPUs (AMD EPYC).", "Our DFT code, r²SCAN single point with band energies (12 atoms, 200 k-points, bands at 4 k-points): 7 s on 4 vCPUs (AMD EPYC).", "Our DFT code, r²SCAN DFPT Γ-point phonons, permittivity and Born charges with their ground state (12 atoms, 112 k-points, further k-points of its own for the field's response): 17 s on 16 vCPUs (AMD EPYC).", "pydefect, finite-size charge corrections, 14 runs: 2 to 3 s each on 4 vCPUs, summing to 39 s.", "Its runs, timed or not, include those on the perfect crystal, and the semilocal search for the defect's structures."]}}